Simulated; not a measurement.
{"formula": "BaCdScF7", "space_group": "Cmcm", "property": "spin–orbit splittings at the band edges", "method": {"name": "r²SCAN with spin–orbit coupling", "program": "dft", "known_error": "In our tests on 11 semiconductors with no atom heavier than tellurium, r²SCAN's split-off energies were typically 5% under the measured ones (in Carrier and Wei, arXiv:cond-mat/0403409), while its gaps are usually too narrow, and its spin splittings have had only one test against measurement (Sakano et al., arXiv:1205.3005)."}, "notes": ["The bands, and so the gap, were made self-consistent with spin–orbit coupling, with no atom moved.", "The crystal has an inversion, which with time reversal keeps every level twofold, so no band's spins are split.", "Coordinates of k are in the reciprocal axes of the conventional cell.", "The remaining notes are on the crystal's structure and ground state.", "The gap of a halide in r²SCAN is typically 25 to 35% too narrow, by our tests."], "structure": {"cell": {"a": 5.432, "b": 13.318, "c": 7.601}, "sites": [["Ba", "4c", 0, 0.2963, 0.25], ["Cd", "4a", 0, 0, 0], ["Sc", "4c", 0, 0.6087, 0.25], ["F", "4c", 0, 0.7602, 0.25], ["F", "8g", 0.2397, 0.481, 0.25], ["F", "16h", 0.2499, 0.3643, 0.553]], "relaxed_in": "r²SCAN", "starting_structure": "a guess, made by putting other elements into another crystal's structure, and relaxing or resizing it with learned potentials"}, "values": {"r²SCAN_gap_without_the_coupling_eV": 5.74, "r²SCAN_gap_with_the_coupling_eV": 5.74, "valence_top_at": "zone-boundary point k = (0.5, 0.5, 0)", "conduction_bottom_at": "Γ", "valence_spin_splitting_meV": 0, "valence_spin_splitting_coefficient_α_eV_Å": 0, "conduction_spin_splitting_meV": 0, "conduction_spin_splitting_coefficient_α_eV_Å": 0}, "ground_state": {"method": "r²SCAN", "program": "dft", "energy_above_hull_meV_per_atom": 3, "magnetic_order": "none"}, "notes_on_the_results": {"notes": ["Without the coupling, neither edge is a threefold level that lies clear of the other bands, so no split-off energy is given."]}, "run_times": {"this_property": ["r²SCAN+SOC single point with band energies (20 atoms, 45 k-points, with a search for the band edges over many further k-points): 16 s on 16 vCPUs (AMD EPYC)."]}}